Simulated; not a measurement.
{"material": "amorphous Sn₉Te₇₄S₁₇", "family": "selector and phase-change alloys", "design": {"base": "Te", "second": "S", "second_percent": 17, "third": "Sn", "third_percent": 9, "fourth": null, "fourth_percent": 0}, "nominal_atomic_percent": {"S": 17.0, "Sn": 9.0, "Te": 74.0}, "method": "One cell of this glass, which learned potentials quenched from the melt and DFT then relaxed. One cell's values scatter about the glass's. The melts were cooled under a load, which was chosen to bring six trial glasses near their measured densities. So fast a quench leaves more disorder than a real glass has, and the composition may really crystallise or unmix. VASP then calculated the cells in r²SCAN+rVV10 at one k-point, without spin. A learned potential proposes how the ions follow a strain or a field, and directions in which it slides are pinned. That can leave one cell's modulus a fifth too high. The moduli are Voigt's averages, an upper bound. Neighbours are counted within 0.4 Å of the sum of their covalent radii but not across four-membered rings, and their means are over the atoms. The mean bond length averages each kind of bond's median. The formation energy is from the elements' crystals and molecules, with no correction. The electrons' responses are plain r²SCAN's. The spectrum is of independent electrons on a finer mesh, with the empty bands raised by HSE06's shift. Tauc's line is fitted where α is 100,000 to 400,000 per cm. The index is at 1550 nm, from that spectrum alone. The index leaves out the defects' absorption, below the Tauc gap or under 0.25 eV in r²SCAN. A nearly gapless cell's index can be a fifth from the others'.", "check_against_measurements": {"summary": "Against measurements on chalcogenide films and glasses, this method's mean error, and its root-mean-square error in a change, were: density 3% low and 4% (32 cases, and 1 with no value); Young's modulus 14% low and 20% (32 cases); index 7% high and 11% (18 cases); dielectric constant κ 4% high and 24% (8 cases, and 2 with no value); Tauc gap 22% low and 29% (27 cases). Over amorphous materials of all sorts, they were 1% high and 2% for 50 bond lengths, and 1% high and 13% for 53 coordination numbers. Between like materials the Tauc gap did no better than predicting no change. There were too few cases to judge dielectric constant κ. No formation energy or thermal conductivity was compared.", "properties": {"density": {"bar": "met", "least_change_taken_as_resolved": "10%"}, "Young's modulus": {"bar": "missed, with an error in a change of 20%, against a bar of 13% and 44% for predicting no change", "least_change_taken_as_resolved": "22%"}, "refractive index": {"bar": "missed, with an error in a change of 11%, against a bar of 3.5% and 22% for predicting no change", "least_change_taken_as_resolved": "13%"}, "mean bond length": {"bar": "missed, with an error in a change of 2.7% among films, against a bar of 2% and 22% for predicting no change", "least_change_taken_as_resolved": "4%"}, "mean coordination number": {"bar": "missed, with an error in a change of 13% (15% among films), against a bar of 10% and 69% for predicting no change", "least_change_taken_as_resolved": "17%"}}, "failed": {"Tauc gap, between like materials": "an error in a change of 29%, against a bar of 9% and 24% for predicting no change"}}, "atoms_in_the_cell": {"S": 17, "Sn": 9, "Te": 74}, "density_g_per_cm3": 5.369, "youngs_modulus_gpa": 19.168, "mean_coordination": 2.36, "mean_bond_length_angstrom": 2.725, "formation_energy_ev_per_atom": 0.043, "bulk_modulus_gpa": 15.169, "shear_modulus_gpa": 7.433, "failures": [], "structure_from_the_learned_potential": {"cubic_cell_side_angstrom": 14.955, "positions_angstrom": {"S": [[12.221, 10.481, 7.498], [9.49, 7.717, 5.935], [14.663, 0.085, 11.448], [6.974, 2.293, 14.723], [11.699, 13.402, 4.355], [13.403, 3.798, 11.777], [2.225, 2.68, 6.404], [9.031, 11.873, 1.731], [11.254, 9.597, 3.249], [2.255, 12.652, 9.921], [7.031, 8.961, 3.102], [14.447, 2.078, 8.384], [9.639, 0.81, 6.354], [4.239, 9.786, 5.602], [2.819, 1.15, 9.421], [3.97, 3.637, 1.72], [9.158, 11.323, 5.71]], "Sn": [[13.258, 1.797, 10.462], [11.9, 11.105, 5.079], [5.689, 1.833, 1.742], [1.645, 3.411, 8.949], [8.387, 5.54, 5.246], [9.295, 13.731, 4.97], [9.044, 9.365, 4.221], [6.801, 10.669, 1.134], [0.89, 14.693, 9.309]], "Te": [[4.817, 2.766, 11.715], [11.147, 13.987, 13.626], [0.506, 3.696, 5.068], [7.266, 14.923, 13.693], [1.51, 12.189, 1.165], [5.91, 2.93, 7.751], [8.38, 5.325, 2.162], [4.742, 2.716, 5.222], [11.054, 8.663, 12.213], [5.384, 7.323, 0.238], [14.056, 8.227, 0.237], [7.774, 8.717, 11.636], [3.239, 9.406, 3.264], [14.054, 8.111, 3.502], [12.151, 6.543, 13.726], [7.586, 12.007, 12.846], [5.434, 12.322, 3.156], [1.138, 1.115, 2.833], [2.085, 7.465, 6.635], [7.454, 2.756, 10.718], [5.658, 6.214, 6.148], [8.248, 14.075, 2.285], [6.35, 13.924, 5.891], [11.683, 4.385, 7.967], [10.355, 10.011, 14.549], [11.837, 13.108, 10.69], [4.475, 6.013, 12.38], [3.397, 10.973, 14.449], [0.307, 8.411, 12.569], [10.189, 9.944, 8.652], [11.678, 6.934, 9.33], [2.621, 7.961, 9.402], [4.216, 14.372, 1.685], [4.949, 8.897, 11.957], [14.833, 5.809, 7.035], [2.953, 13.73, 5.827], [1.635, 3.012, 12.182], [14.68, 10.815, 4.444], [10.999, 4.499, 11.701], [5.369, 11.816, 11.287], [8.018, 4.874, 12.581], [6.394, 8.351, 7.678], [4.819, 0.047, 12.324], [7.346, 2.351, 3.901], [10.764, 0.691, 10.175], [14.108, 4.601, 0.562], [11.124, 6.031, 2.112], [5.074, 5.667, 2.504], [1.695, 7.049, 3.524], [6.422, 0.2, 8.388], [2.502, 8.536, 0.408], [11.458, 5.547, 4.856], [13.817, 13.442, 7.809], [11.926, 1.538, 6.109], [11.893, 3.012, 3.747], [12.402, 11.855, 14.834], [7.827, 6.805, 9.597], [8.287, 7.058, 14.816], [3.073, 11.298, 7.08], [1.499, 5.204, 13.813], [0.879, 13.935, 14.127], [6.39, 11.902, 8.596], [14.461, 7.287, 9.781], [4.077, 5.562, 9.624], [9.121, 12.446, 9.339], [13.443, 0.473, 2.127], [14.382, 11.068, 12.093], [8.877, 4.036, 7.717], [10.389, 0.542, 1.138], [9.866, 3.215, 13.925], [0.714, 10.811, 9.63], [2.023, 1.384, 0.168], [13.283, 2.073, 14.754], [0.117, 13.812, 5.342]]}}, "structure_relaxed_by_dft": {"cubic_cell_side_angstrom": 15.065, "positions_angstrom": {"S": [[12.374, 10.464, 7.424], [9.602, 7.776, 5.928], [14.86, 0.155, 11.509], [7.063, 2.214, 14.964], [11.768, 13.506, 4.458], [13.474, 3.909, 11.909], [2.168, 2.533, 6.438], [9.142, 12.003, 1.759], [11.355, 9.686, 3.222], [2.243, 12.76, 9.871], [7.225, 8.908, 2.918], [14.585, 2.227, 8.474], [9.8, 0.953, 6.301], [4.186, 9.888, 5.498], [2.838, 1.075, 9.233], [3.996, 3.659, 1.733], [9.219, 11.364, 5.704]], "Sn": [[13.436, 1.902, 10.589], [11.909, 11.175, 5.089], [5.708, 1.858, 1.873], [1.741, 3.382, 9.044], [8.462, 5.583, 5.326], [9.376, 13.867, 5.094], [9.14, 9.403, 4.192], [6.883, 10.82, 1.168], [0.842, 14.794, 9.302]], "Te": [[4.642, 2.631, 11.698], [11.228, 14.158, 13.773], [0.697, 3.817, 5.002], [7.14, 15.002, 13.944], [1.62, 12.25, 1.237], [5.877, 2.95, 7.827], [8.438, 5.279, 2.044], [4.665, 2.64, 5.363], [11.142, 8.735, 12.402], [5.242, 7.336, 0.271], [14.145, 8.275, 0.396], [7.653, 8.651, 11.782], [3.235, 9.497, 3.255], [14.158, 8.176, 3.444], [12.238, 6.585, 13.901], [7.591, 11.979, 12.87], [5.702, 12.456, 3.307], [1.068, 1.265, 2.974], [2.098, 7.604, 6.669], [7.33, 2.607, 10.903], [5.713, 6.314, 6.06], [8.335, 14.176, 2.356], [6.574, 14.149, 6.059], [11.744, 4.382, 7.957], [10.413, 10.236, 14.591], [11.989, 13.385, 10.591], [4.586, 5.957, 12.443], [3.572, 11.051, 14.666], [0.21, 8.376, 12.579], [10.46, 10.01, 8.786], [11.755, 6.965, 9.327], [2.709, 8.042, 9.443], [4.234, 14.477, 1.945], [4.857, 8.851, 12.19], [0.149, 5.655, 7.169], [2.729, 13.789, 5.698], [1.466, 3.028, 12.246], [14.739, 11.051, 4.437], [11.053, 4.595, 11.837], [5.501, 12.129, 11.161], [7.986, 4.771, 12.717], [6.58, 8.467, 7.573], [4.52, 0.134, 13.103], [7.361, 2.398, 4.01], [10.915, 0.871, 10.254], [14.315, 4.676, 0.572], [11.07, 6.259, 2.146], [5.045, 5.688, 2.563], [1.682, 7.17, 3.558], [6.608, 0.311, 8.507], [2.41, 8.614, 0.208], [11.499, 5.578, 4.838], [13.752, 13.579, 7.979], [12.067, 1.608, 6.07], [12.09, 3.07, 3.695], [12.538, 11.995, 14.866], [7.773, 6.888, 9.596], [8.196, 7.002, 14.902], [3.095, 11.458, 7.039], [1.524, 5.26, 13.834], [0.895, 14.085, 14.43], [6.61, 11.499, 8.718], [14.455, 7.4, 9.869], [4.117, 5.53, 9.658], [9.374, 12.503, 9.425], [13.514, 0.539, 2.154], [14.63, 11.06, 12.057], [8.977, 4.099, 7.814], [10.547, 0.515, 1.12], [9.912, 3.151, 13.971], [0.817, 10.838, 9.557], [2.189, 1.323, 0.406], [13.495, 2.15, 14.874], [15.015, 13.833, 5.348]]}}, "run_times": ["melt and quench on a learned NEP in LAMMPS, and an anneal on PET-MAD-S 1.6, 6 runs (100 atoms): 691 to 1,062 s each on 4 vCPUs (AMD EPYC).", "r²SCAN+rVV10 relaxation in VASP, 6 runs (100 atoms): 948 to 4,052 s each on 16 vCPUs (AMD EPYC, Intel Xeon).", "r²SCAN response to a field in VASP, with no result, 2 runs: 124 to 9,655 s each on 16 vCPUs (AMD EPYC).", "r²SCAN+rVV10 elastic constants in VASP, 6 runs (100 atoms): 973 to 1,687 s each on 16 vCPUs (AMD EPYC, Intel Xeon).", "HSE06 levels in VASP, 4 runs (100 atoms): 202 to 610 s each on 16 vCPUs (AMD EPYC, Intel Xeon).", "r²SCAN optical spectrum in VASP, 4 runs (100 atoms): 484 to 1,445 s each on 16 vCPUs (AMD EPYC, Intel Xeon).", "r²SCAN response to a field in VASP, 2 runs (100 atoms): 6,699 to 16,407 s each on 16 vCPUs (AMD EPYC).", "r²SCAN+rVV10 force constants in VASP (100 atoms): 1,099 s on 16 vCPUs (Intel Xeon)."]}